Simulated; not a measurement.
{"formula": "Y3PdPt2In3", "space_group": "P-62m", "property": "optical response and colour of a metal", "method": {"name": "r²SCAN", "program": "dft", "known_error": "In our tests on 21 metals, its reflectance near 633 nm missed the measured one by 4 percentage points in the median, but by 19 to 28 in copper, TiN and AuAl₂, and in an earlier test by 38 in VN."}, "notes": ["The spectrum is that of independent particles, without local fields or spin–orbit coupling. The free electrons' damping isn't calculated, but taken as 0.1 eV. The transitions between bands are smeared by 0.1 eV, and their lifetimes, which would smooth peaks and dips, are left out.", "A reflectance is a flat surface's at normal incidence, and the colour is that of its mirror reflection in daylight. They and ε are means over polarisations. The film is free-standing and has that mean ε, and the sunlight is AM1.5G. The sphere is far smaller than the wavelength, and a value for a range is a mean over photon energy. The dip is the lowest clear local minimum from 390 to 750 nm, and its place is only rough.", "The lowest plasmon is taken as the first energy at which ε₁ rises through zero with an ε₂ under 2, or under 5 if that zero is sharp. The strongest peak of energy loss can lie far higher. Over 8 eV ε₁ often grazes zero, so the plasmon can be many eV wide, and another zero could have counted. Its energy hasn't been tested against measurement."], "structure": {"cell": {"a": 7.677, "c": 3.817}, "sites": [["Y", "3f", 0.4107, 0, 0], ["Pd", "1a", 0, 0, 0], ["Pt", "2d", "1/3", "2/3", 0.5], ["In", "3g", 0.7422, 0, 0.5]], "relaxed_in": "r²SCAN", "starting_structure": "a calculated one from the Open Quantum Materials Database"}, "values": {"unscreened_plasma_energy_of_free_electrons_eV": 4.03, "least_unscreened_plasma_energy_over_polarisations_eV": 3.12, "polarisation_of_plasmon_and_onset": "along c", "lowest_plasmon_eV": 12.65, "interband_onset_eV": null, "reflectance_percent": {"450 nm": 49, "550 nm": 51, "633 nm": 47, "650 nm": 48}, "permittivity_at_633_nm": {"ε1": 4.0, "ε2": 17}, "dip_in_reflectance": {"wavelength_nm": 400, "reflectance_percent": 43}, "interband_ε2": {"0.5 eV": 30, "0.75 eV": 23, "1 eV": 22, "1.25 eV": 26, "1.5 eV": 18, "2 eV": 17, "3 eV": 12, "5 eV": 7.6}, "colour_CIELAB": {"L*": 76, "a*": -5, "b*": 2, "C*": 5}, "sunlight_absorbed_by_an_opaque_piece_percent": 46, "daylight_through_a_10_nm_film_percent": 24, "width_of_hyperbolic_range_eV": 0.0, "absorption_of_a_small_sphere_in_water_um2_per_um3": {"400 to 700 nm": 16, "700 to 1350 nm": 6.8}, "mean_interband_ε2_from_800_to_2500_nm": 23}, "ground_state": {"method": "r²SCAN", "program": "dft", "energy_above_hull_meV_per_atom": 0, "magnetic_order": "none"}, "notes_on_the_results": {"notes": ["The DFT code found the electrons' ground state again for the spectrum, with its own PAW datasets, at the structure that an earlier build had relaxed. The spectrum's ε₁ includes, at each photon energy, the part from the empty bands above those that are summed, and from the atoms' cores where their datasets allow that.", "The free electrons' plasma energy is 4.03 eV (3.1 across c and 5.4 along c). The plasmon is given for light polarised along c, where the crystal conducts best. That polarisation's ε₁ first rises through zero at 1.42 eV, but with an ε₂ of 13 that is too damped to count as a plasmon. The lowest zero that is sharp, or has little loss, is the plasmon at 12.65 eV.", "For light polarised along c, the ε₂ of the transitions between bands is already over 1 at 0.3 eV, the lowest energy that is looked at, so no onset is given. A clear window, in which it stays under 1 just above the plasmon, is looked for only where the plasmon lies under 5 eV.", "The absorption of a small sphere of it in water has no strong, clear peak between 0.5 and 5 eV, but rises to 70 μm² per μm³ by 5 eV. The sphere's plasmon needs ε₁ near −3.5 and a small ε₂.", "From 0.68 eV to 1.34 eV, ε₁ is negative for one polarisation and positive for another, and that is the widest of several such stretches. But to count as hyperbolic it has to be larger in size than ε₂ in both, and no such range is 0.05 eV wide. Within that stretch it comes nearest at 1.16 eV, where ε is 7.5 + 29i across c and −3.8 + 14i along c.", "ε₁ only grazes zero at the plasmon of 12.65 eV, so a small change in ε₁ would remove that crossing. At energies just above the plasmon it stays under 0.05, and it turns negative again at 12.87 eV. Its widest positive stretch after that is from 13.28 eV to the spectrum's end, at 24.00 eV."]}, "run_times": {"this_property": ["r²SCAN single point with independent-particle optics (9 atoms, 432 k-points, 89 empty bands, k·p interpolation between the k-points): 38 s on 16 vCPUs (Intel Xeon)."]}}